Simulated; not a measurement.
{"property": "migration barrier of a dopant or an impurity", "host": "InGaZnO4", "host_structure": "ordered crystalline", "guest": "La", "defect": "interstitial La", "charge": 3, "unpaired_electrons": 0, "choice_of_charge": "Only this charge was tried. It needn't be the stable one at a given Fermi level.", "definition": "The highest point of the lowest path that was found on which the guest can travel without end in at least one direction, counted from the defect's lowest form (a form is a relaxed local minimum), at a fixed charge and spin. As for diffusion in equilibrium, the path needn't pass through that form, though a guest that starts there has to get out of it first. The guest may take a host atom's site while that atom stays beside it (within 3.3 Å for the lowest form, unless the path has a lower one, and about 4.6 Å on the way, or 0.3 Å more in the larger cell). It leaves out the energy to form the defect, and any trapping at others.", "method": "Plane-wave PAW DFT in our DFT code, on the host's r²SCAN lattice, with the supercell fixed and all atoms free. Forms were relaxed from many starts and joined by climbing-image elastic bands, in r²SCAN at 420 eV, in 84 sites with one mean-value k-point. The search then went on from its low forms and hops in 252 sites with one mean-value k-point. In all it took 249 relaxations and 206 bands in r²SCAN. r²SCAN's barrier is from single points on the deciding structures, at 520 eV with 2×2×2 k-points. HSE06's adds to each of those the change from r²SCAN to HSE06 in the 84-site cell, where both relaxed the forms and the bands. HSE06 had no search of its own. The barrier has no spin polarisation. Single points at 420 eV, with the searches' k-points, then tested the lowest form and the highest saddle against r²SCAN's triplet and, if that lay under 2.5 eV above, against a start with opposite spins. Warnings about magnetism can come from those. A charged cell has a uniform background, and no correction, which would nearly cancel in a barrier. There is no zero-point, thermal, spin–orbit or added dispersion term.", "known_errors": "Against measured barriers of interstitials, r²SCAN missed 13 in covalent semiconductors, mostly silicon, by 0.11 eV on average (at worst 0.75 too low); 5 of H, Li and He in TiO₂, SnO₂ and In₂O₃ by 0.42 eV on average (at worst 1.15 too low); and 10 loosely measured ones, most in nitrides, by 0.43 eV on average (at worst 1.15 too low). HSE06 did about as well. None was of a halogen or in HfO₂, ZrO₂ or Al₂O₃, and a measured barrier can include trapping or be along a harder direction. The search can miss a lower form or path. A second one, with other random starts and twice the effort, moved 3 of 97 barriers by over 0.1 eV. VASP, on the same structures, came within 0.02 eV of 18 r²SCAN barriers of closed-shell defects in hosts with a gap, on average, and 0.11 at worst.", "doubts": ["Some of these results are doubtful; see the notes after them."], "migration_barrier_eV": {"r2SCAN": 2.02, "HSE06": 2.18}, "r2SCAN_barrier_is_for_travel": "along [0 1 0]", "directions": {"about": "These are r²SCAN's as relaxed, and those by extent count from form A. Directions and planes are in the conventional cell, and stand for their equivalents, which together may span more dimensions than one path does. All but the lowest had a lighter search, and so are upper bounds.", "r2SCAN_barriers_by_extent_of_travel_eV": {"along [0 1 0]": 2.02, "within the (1 0 -1) plane": 2.49, "in all three dimensions": 2.7}, "if_it_never_rests_on_a_host_site": {"r2SCAN_barrier_eV": 1.57, "from_a_form_whose_r2SCAN_energy_is_eV": 0.92, "which_is": "La 0.6 Å from a site of In, with a displaced In atom 3.0 Å from it. Nearest to the guest are 6 O at 2.28 to 2.55 Å and 1 O at 2.75 Å."}}, "path": {"about": "Structures and energies here are r²SCAN's as relaxed, before the final single points, and energies count from form A. A letter stands for all of a form's copies by symmetry, and a hop may be taken either way. Up to five of the lowest forms are listed, with those on the path. Other atoms than those named may lie well off their sites.", "forms": {"A": {"r2SCAN_energy_eV": 0.0, "is": "La on a site of Zn, with a displaced Zn atom 3.6 Å from it. Nearest to the guest are 4 O at 2.24 to 2.29 Å and 1 O at 2.49 Å."}, "B": {"r2SCAN_energy_eV": 0.37, "is": "La on a site of Zn, with a displaced Zn atom 4.2 Å from it. Nearest to the guest are 5 O at 2.23 to 2.46 Å."}, "C": {"r2SCAN_energy_eV": 0.39, "is": "La on a site of Zn, with a displaced Zn atom 3.1 Å from it. Nearest to the guest are 5 O at 2.20 to 2.44 Å."}, "D": {"r2SCAN_energy_eV": 0.43, "is": "La 0.5 Å from a site of Ga, with a displaced Ga atom 3.1 Å from it. Nearest to the guest are 5 O at 2.22 to 2.46 Å."}, "E": {"r2SCAN_energy_eV": 0.69, "is": "La 0.4 Å from a site of Ga, with a displaced Ga atom 3.1 Å from it. Nearest to the guest are 5 O at 2.20 to 2.50 Å."}, "F": {"r2SCAN_energy_eV": 0.88, "is": "La 0.3 Å from a site of Zn, with a displaced Zn atom 2.9 Å from it. Nearest to the guest are 4 O at 2.18 to 2.29 Å and 1 O at 2.65 Å."}, "G": {"r2SCAN_energy_eV": 0.92, "is": "La 0.6 Å from a site of In, with a displaced In atom 3.0 Å from it. Nearest to the guest are 6 O at 2.28 to 2.55 Å and 1 O at 2.75 Å."}, "H": {"r2SCAN_energy_eV": 1.02, "is": "La 0.4 Å from a site of Zn, with a displaced Zn atom 2.8 Å from it. Nearest to the guest are 5 O at 2.21 to 2.42 Å."}, "I": {"r2SCAN_energy_eV": 1.94, "is": "La between the sites, with a displaced Zn atom 3.0 Å from it. Nearest to the guest are 3 O at 2.19 to 2.34 Å and 3 O at 2.55 to 2.71 Å."}}, "hops": [{"hop": 1, "between": ["B", "C"], "largest_moves": "Zn by 3.3 Å and In by 1.1 Å", "r2SCAN_energies_along_it_eV": [0.37, 0.54, 1.0, 1.23, 1.34, 1.56, 1.66, 1.36, 0.61, 0.39]}, {"hop": 2, "between": ["A", "B"], "largest_moves": "Zn by 3.7 Å and In by 1.1 Å", "r2SCAN_energies_along_it_eV": [0.0, 0.19, 0.26, 0.79, 1.46, 1.33, 1.25, 1.2, 0.65, 0.37]}, {"hop": 3, "between": ["I", "A"], "largest_moves": "Zn by 3.3 Å, Zn by 2.2 Å and La by 1.8 Å", "r2SCAN_energies_along_it_eV": [1.94, 1.95, 2.02, 1.64, 1.13, 1.11, 0.91, 0.29, 0.19, 0.0], "is_the_highest": true}, {"hop": 4, "between": ["I", "H"], "largest_moves": "La by 1.7 Å and Zn by 1.5 Å", "r2SCAN_energies_along_it_eV": [1.94, 2.02, 1.91, 1.69, 1.28, 1.11, 1.06, 1.02]}, {"hop": 5, "between": ["H", "A"], "largest_moves": "Zn by 2.7 Å and La by 0.5 Å", "r2SCAN_energies_along_it_eV": [1.02, 1.07, 1.17, 0.96, 0.64, 0.32, 0.21, 0.2, 0.07, 0.0]}], "a_sequence_of_hops_that_repeats": [1, 2, 3, 4, 5, 2, 1], "at_the_highest_saddle": "Nearest to the guest are 2 O at 2.20 to 2.21 Å and 3 O at 2.45 to 2.51 Å."}, "r2SCAN_as_relaxed_by_sites_in_the_supercell_eV": {"84": 1.99, "252": 2.02, "84, for the larger cell's form and saddle": 1.99}, "structures": {"about": "The cells are the host's r²SCAN ones. The atoms are those within 4.5 Å of the guest, in Å from it, as r²SCAN relaxed them. The saddle needn't lie beside the lowest form.", "space_group": "P2/m (10)", "conventional_cell_ang": [[5.758, 0.0, 0.0], [0.0, 3.296, 0.0], [-2.003, 0.0, 8.598]], "supercell_ang": [[7.76, 9.887, -8.598], [7.76, -9.887, -8.598], [-9.513, 9.887, -8.598]], "lowest_form": ["La 0.00 0.00 0.00", "O -0.07 0.00 2.24", "O 1.08 1.88 -0.56", "O -2.22 0.09 -0.46", "O 1.22 -1.91 -0.33", "O 0.13 0.03 -2.49", "Zn -0.19 -3.38 -0.34", "Ga 1.01 1.77 -2.76", "Zn -1.98 0.09 -2.80", "Ga 2.91 1.81 -0.23", "Ga 1.02 -1.60 -2.89", "Ga -3.07 -1.58 -0.22", "Zn -0.05 3.46 -0.14", "Ga 3.09 -1.55 -0.42", "Ga -3.02 1.78 -0.23", "In 0.92 1.78 3.02", "Zn 1.72 -2.93 1.33", "In -2.09 0.11 2.99", "O 2.80 1.72 1.71", "O -0.09 -3.20 1.88", "O -2.96 -1.53 1.71", "O -0.07 3.32 1.85", "O -2.93 1.72 1.72", "O 3.07 -1.59 1.63", "O -2.09 -3.19 -0.41", "O 3.80 0.16 -0.48", "In 0.74 -1.48 3.58", "O -2.02 3.37 -0.42", "O 2.83 -1.53 -2.41", "O 0.06 -3.17 -2.49", "O 2.84 1.75 -2.42", "O -2.98 -1.57 -2.39", "O -2.96 1.75 -2.39", "O 0.05 3.37 -2.52", "O 2.01 0.16 3.95"], "highest_saddle": ["La 0.00 0.00 0.00", "O -2.09 0.69 0.03", "O 1.89 -1.13 0.21", "O -0.62 -0.99 -2.15", "O -0.67 -0.93 2.23", "O 1.51 2.00 0.16", "Ga 2.74 0.57 -0.05", "Zn -2.40 -1.03 -1.28", "Zn -1.55 2.43 -0.69", "O -1.69 -2.47 0.22", "O -0.57 2.00 -2.20", "O 2.37 0.49 -1.94", "O -0.75 2.08 2.20", "Zn 1.46 -1.14 2.64", "Ga -1.74 0.58 2.69", "O 2.41 0.52 2.20", "Zn 1.27 2.12 2.53", "In 1.44 -1.17 -3.12", "Ga 2.44 -2.87 -0.01", "Ga -1.59 -2.63 2.44", "In -1.40 0.53 -3.67", "Ga -3.92 0.59 0.17", "In 1.43 2.17 -3.05", "O 2.32 -2.79 -1.95", "O -3.74 0.38 -1.88", "O -3.55 0.54 2.21", "O 2.35 -2.81 2.19", "Zn -0.64 -4.23 -0.07", "O 0.65 0.51 -4.23", "O -1.76 3.92 0.38", "Ga 2.28 3.75 0.03"]}, "notes_on_the_results": {"doubts": ["In r²SCAN another form that isn't compact lies up to 0.5 eV below the one that the barrier counts from. It isn't the zero here, so the barrier may be too low by that much, or the defect may break up before it travels."]}, "warnings_in_any_run_including_those_set_aside": {"cutoff_below_recommended": "The cutoff of 420 eV is below the recommended 500 eV.", "neb_end_point": "The last end point is at least 0.042 eV higher than another geometry on the same side of the energy maximum, so the barrier from this end point is underestimated.", "barrier_in_doubt": "The path is highest at an end point, so it has no barrier, to the accuracy of force_tolerance.", "lost_moment": "An atom or the cell lost its initial magnetic moment."}, "run_times": ["a first look at one charge, with several r²SCAN relaxations side by side, in our DFT code (85 atoms): 216 s on 16 vCPUs (AMD EPYC).", "a stretch of the search, which is many r²SCAN relaxations and elastic bands, in our DFT code, 9 runs (85 to 253 atoms): 1,965 to 6,919 s each on 16 vCPUs (AMD EPYC).", "r²SCAN single point, in our DFT code, 2 runs (85 atoms): 17 to 26 s each on 16 vCPUs (AMD EPYC).", "r²SCAN single point, at the higher cutoff and on the finer mesh, in our DFT code, 3 runs (253 atoms): 296 to 312 s each on 16 vCPUs (AMD EPYC).", "relaxations in r²SCAN and then in HSE06, in our DFT code (85 atoms): 71 s on 16 vCPUs (AMD EPYC).", "elastic bands in r²SCAN and then in HSE06, with their ends' relaxations, in our DFT code, 2 runs (85 atoms): 535 to 677 s each on 16 vCPUs (AMD EPYC).", "HSE06 single point, in our DFT code (85 atoms): 55 s on 16 vCPUs (AMD EPYC).", "r²SCAN single points that test a closed shell against spin-polarised states, in our DFT code, 3 runs (85 to 253 atoms): 50 to 546 s each on 16 vCPUs (AMD EPYC)."]}